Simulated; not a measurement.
{"title": "A matched pair for the selective deposition of Ru: Ru(EtCp)₂, with no inhibitor, on W₂N(001) and on SiOCH", "precursor": "Ru(EtCp)₂ [bis(ethylcyclopentadienyl)ruthenium]", "co-reactant": "H₂ [hydrogen]", "series": ["Selective deposition: Ru(EtCp)₂ [bis(ethylcyclopentadienyl)ruthenium], with no inhibitor, on two surfaces. The first is each member in turn, and the second is methylated amorphous SiO₂ (a model of SiOCH), with 2.8 Si–CH₃ and 1.4 OH per nm²"], "method": "Plane-wave PAW DFT, on periodic slabs. Learned potentials quenched any glass and proposed the poses and paths, and r²SCAN+rVV10 refined the lowest, so it gives the structures, bond lengths and charges. The other functionals' energies are single points on those structures, with hybrids only where the slab has a gap. A lower pose or path may exist, and only a few sorts of first reaction were searched.", "known_errors": "Such calculations failed our test of whether they predict a measured selectivity. A kinetic rule, which we fixed beforehand, turned their energies into a call of growth on one surface, on the other, or with no selectivity. It was right for 22 of 50 published cases (44%), where always saying “no selectivity” is right for 25. Of the 25 selective cases it got 6 and had 3 backwards, and it called 9 of the other 25 selective. Where all the functionals agreed it was right for 19 of 38. On 24 further cases it got 11, as does that same guess. This tests the slabs, the energies and that rule together, and says nothing of any one energy's accuracy. The simpler comparisons of rates that are given here weren't tested themselves, and neither they nor the methods' agreement should be read as a forecast of whether or where a film grows. Each surface is one small, ideal patch, which is taken to stay as it is. A rate is that of the most reactive site that was found, however scarce, so a face with few such sites can seem as reactive as one with many. Steps, grain boundaries, dirt, later reactions, the precursor's decomposition in the gas and the growth of nuclei are left out, so a ratio of first steps' rates isn't a film's selectivity. This method's transition states missed our check against measurements: r²SCAN+rVV10 put 18 of 19, mostly of small molecules on silicon and metals, lower against the gas than experiments do, and was off by 0.38 eV on average (76% of their mean size, or 3.7 decades in a rate at 250 °C), and rev-vdW-DF2 by 0.30 eV (59%). A second check judged r²SCAN+rVV10's mean errors by pass marks that we fixed beforehand. Its measurements are mostly of small molecules, and its desorptions mostly of weakly bound ones, near 200 K. The 55 free-energy barriers to desorption from metals were 22% off, mostly too high, which passes, but is no better than guessing one value for all (rev-vdW-DF2 was 30% off, mostly too low, and misses). Without Au and Ag r²SCAN+rVV10's error is 32%, which would miss. The 31 on bare oxides and graphite were 18% off, which passes (rev-vdW-DF2 was 29% off, and misses). The 20 prefactors of desorption were 1.5 decades off, mostly too high, which only just passes, but is no better than guessing one value for all. The 16 free-energy barriers to a first reaction on metals were 26% off, mostly too low, which misses (rev-vdW-DF2 was 26% off, mostly too low, and misses). The 14 free-energy barriers to a layer's decomposition on metals were 51% off, mostly too high, which misses, and is no better than guessing one value for all (rev-vdW-DF2 was 50% off, and misses). The worst was four times too high, in a perfect layer that left its fragments no free site, and 3 more layers gave no value. The 10 chances that a precursor reacts at a collision were 4.2 decades off, too high in 8, which misses, and is no better than guessing one value for all (rev-vdW-DF2 was 4.0 decades off, too high in 8, and misses). About half of those references are our estimates from the dose that saturates a face, whereas the calculation is for its best site. The 12 chances that H₂ or CH₄ reacts at a collision with a metal were 1.6 decades off, too high in 12, which passes (rev-vdW-DF2 was 1.0 decades off, too high in 10, and passes). The 43 full layers' densities were 27% off, which misses. On metals the outcome was right for 42 of 43 molecules that react on heating, and 18 of 27 that leave whole, which misses. Another 5 of its slowest cases hadn't ended. No rate was checked for a precursor of Mo, Ru or Hf, on a native oxide, or for any precursor on a layer. The W₂N(001) slab isn't in its lowest form. The values here count from the slab as it was prepared, unless they say otherwise. The SiOCH slab may not be in its lowest form. ", "definitions": "Energies are electronic ones, in eV, with no zero-point term. A binding energy, a top and a reaction energy count from the surface and the molecule apart, and are negative where they lie lower. A reaction's top is its highest saddle, or what stands in for one, and its products may lie higher still. Its barrier is that top above the whole molecule's bound state, as it's given. No barrier was searched between that state and the gas or a path's start, so the desorption barrier is taken as the binding's size. A reaction's values are those of the site where its path was followed, and its product may lie lower at another. A table of the fastest reaction's rates takes each method's own fastest at each temperature. A star marks what is bound to the surface, and ·H a molecule or ligand that has taken up a hydrogen.", "rates": {"about": "Rates are by transition-state theory, from each named method's energies on r²SCAN+rVV10's structures, with a value for each temperature. The spread is the range of the methods' logarithms. rev-vdW-DF2 and optB88-vdW are close kin, so their agreement shows little. Gases are ideal, with their translation, rigid rotation, symmetry number and spin. Calculated vibrations are r²SCAN+rVV10's harmonic ones, of the whole molecule and of the surface's light atoms that it engages. A small imaginary one counts as real, and any under 50 cm⁻¹ is raised to that. Estimated vibrations come from a rule of ours, which turns a gas's rigid motions into soft vibrations and is fitted to calculated ones, so their prefactors are only typical ones. On 919 calculated states, most of them outside that fit, it misses the free energy's thermal part by 12% on average (about 13-fold in a rate at 280 °C), and by far more with bulky ligands, so it's shifted to match a like calculated state where there is one. Every site is taken to cover 0.2 nm², to match the calculated one, to ignore its neighbours and to trap each molecule that strikes it while it's empty. Desorption follows from that by detailed balance. “At once” marks a constant over kT/h, about 10¹³ s⁻¹, where this theory fails and no spread is given. A reaction's rate is how fast an unreacted site is converted for good, if that were its only reaction. A product can fall back until its by-product leaves, or until a further step uses it up, which is assumed to take a second. Only the time that a site spends unreacted is counted, so a rate can exceed that step's. An H atom that splits off an arriving molecule on a metal is assumed not to return. The rate includes the wait for a molecule, so it can't exceed the collisions, and methods that all reach that limit may still differ on the barrier. Tunnelling, other conformers and a weakly bound molecule's free gliding are left out, so the spread isn't the whole error. These are single steps on an ideal face, and not rates of growth.", "celsius": [150, 250, 350], "pressures_Pa": {"precursor": 10, "co-reactant": 100}}, "surfaces": {"W₂N(001)": {"is": "bare tetragonal W₂N(001), of the β-Mo₂N type", "note": "This ordered crystal is a model of the cubic phase, whose N atoms are disordered.", "work_function_eV": {"r²SCAN+rVV10": 3.89}}, "SiOCH": {"is": "methylated amorphous SiO₂ (a model of SiOCH), with 2.8 Si–CH₃ and 1.4 OH per nm²", "note": "This is one patch of 1.5 nm² of one glass, whose sites differ from each other and from other patches'. It has strained small rings, and hollows about 5 Å deep. Its methyls are all on top, where a real low-k film also has them inside, and often pores.", "slab's_band_edges_from_the_vacuum_eV": {"r²SCAN+rVV10": {"highest_filled": -7.73, "lowest_empty": -1.43}, "HSE06-D3(BJ)": {"highest_filled": -8.57, "lowest_empty": -1.24}}}}, "precursor_on_the_clean_surfaces": {"W₂N(001)": {"cell": "1.46 nm², 96 atoms before the gas, 3×3 k-points and 510 eV", "doubts": ["Some of these results are doubtful; see the notes after them."], "whole_molecule": {"held_by": "1 bond between its Ru and the face's W, 8 bonds between its C and the face's W and 1 bond between its Ru and the face's N", "shortest_distances_Å": {"its Ru to the face's W": 2.4, "its C to the face's W": 2.23, "its Ru to the face's N": 2.14}, "its_most_stretched_bond": "Ru–C, by 90%", "bader_charge_of_the_bound_molecule_e": -1.88, "binding_energy_eV": {"r²SCAN+rVV10": -4.42, "rev-vdW-DF2": -3.61, "optB88-vdW": -3.62, "spread": "0.81 eV (18%)"}, "vibrations": "calculated", "desorption": {"log10_prefactor_per_second_at_250_C": 19.7, "log10_rate_constant_per_second": {"r²SCAN+rVV10": [-35.0, -24.5, -17.4], "rev-vdW-DF2": [-25.4, -16.8, -10.9], "optB88-vdW": [-25.5, -16.8, -11.0], "spread": [9.6, 7.7, 6.5]}}}, "fastest_reaction_by_r²SCAN+rVV10_at_250_C": {"equation": "Ru(EtCp)₂ → C₁₄H₁₇Ru* + H*, by C–H scission, on the face's metal atoms", "doubts": ["Some of these results are doubtful; see the notes after them."], "sort": "scission of one of its C–H bonds on the face's metal atoms", "lengths_at_its_top_Å": {"C–H, parting": 1.52}, "bader_charge_of_the_gas's_atoms_at_its_end_e": -2.36, "barrier_eV": {"r²SCAN+rVV10": 0.2, "rev-vdW-DF2": 0.2, "optB88-vdW": 0.21, "spread": "0.01 eV (5%)"}, "reaction_energy_eV": {"r²SCAN+rVV10": -4.94, "rev-vdW-DF2": -4.03, "optB88-vdW": -4.06, "spread": "0.91 eV (18%)"}, "vibrations": "calculated", "log10_prefactor_per_second_at_250_C": 13.3, "notes_on_the_results": {"doubts": ["On its path the molecule comes near its periodic image, so the values include that contact.", "Its reaction energy is that of a lower form of the product, to which no way was calculated."]}}, "log10_rate_of_the_fastest_reaction_per_site_per_second": {"r²SCAN+rVV10": [4.2, 4.1, 4.1], "rev-vdW-DF2": [4.2, 4.1, 4.1], "optB88-vdW": [4.2, 4.1, 4.1], "spread": [0.0, 0.0, 0.0]}, "other_reactions": [{"equation": "Ru(EtCp)₂ → C₁₄H₁₇Ru* + H*, by C–H scission, with the H going to the face's N", "doubts": ["Some of these results are doubtful; see the notes after them."], "r²SCAN+rVV10": {"reaction_energy_eV": -3.34}, "notes_on_the_results": {"doubts": ["At 250 °C its product mostly falls back.", "On its path the molecule comes near its periodic image, so the values include that contact."]}}], "notes_on_the_results": {"doubts": ["The bound molecule comes within 2.8 Å of its periodic image, so its energy includes that contact.", "The bound molecule has a bond far longer than in the gas (Ru–C, by 90%), so it's only loosely called whole. Its binding, and the barriers that count from it, are those of a molecule that has already opened or partly come apart."]}}, "SiOCH": {"cell": "1.45 nm², 109 atoms before the gas, 1×1 k-points and 540 eV", "whole_molecule": {"held_by": "no bond or hydrogen bond, going by distances", "shortest_distances_Å": {"its C to the face's H": 2.1}, "bader_charge_of_the_bound_molecule_e": 0.03, "binding_energy_eV": {"r²SCAN+rVV10": -0.84, "rev-vdW-DF2": -0.77, "optB88-vdW": -1.1, "HSE06-D3(BJ)": -0.97, "ωB97M-V": -0.9, "spread": "0.33 eV (39%)"}, "vibrations": "calculated", "desorption": {"log10_prefactor_per_second_at_250_C": 17.3, "log10_rate_constant_per_second": {"r²SCAN+rVV10": [8.6, 10.3, 11.4], "rev-vdW-DF2": [9.3, 10.9, 11.9], "optB88-vdW": [5.5, 7.8, 9.3], "HSE06-D3(BJ)": [7.0, 9.0, 10.3], "ωB97M-V": [7.8, 9.6, 10.8], "spread": [3.8, 3.1, 2.6]}}}, "fastest_reaction_by_r²SCAN+rVV10_at_250_C": {"equation": "O–H* + Ru(EtCp)₂ → O–Ru(EtCp)* + EtCpH", "doubts": ["Some of these results are doubtful; see the notes after them."], "sort": "exchange of its EtCp with the face's O–H", "lengths_at_its_top_Å": {"O–H, parting": 1.24, "H–C, forming": 1.35, "Ru–O, forming": 2.17}, "barrier_eV": {"r²SCAN+rVV10": 2.02, "rev-vdW-DF2": 1.98, "optB88-vdW": 1.91, "HSE06-D3(BJ)": 2.21, "ωB97M-V": 2.35, "spread": "0.44 eV (22%)"}, "reaction_energy_with_the_by_product_in_the_gas_eV": {"r²SCAN+rVV10": 1.98, "rev-vdW-DF2": 1.89, "optB88-vdW": 1.57, "HSE06-D3(BJ)": 1.96, "ωB97M-V": 2.02, "spread": "0.45 eV (23%)"}, "desorption_barrier_of_the_by_product_eV": {"r²SCAN+rVV10": 1.73, "rev-vdW-DF2": 1.62, "optB88-vdW": 1.71, "HSE06-D3(BJ)": 1.57, "ωB97M-V": 1.57, "spread": "0.16 eV (9%)"}, "vibrations": "calculated", "log10_prefactor_per_second_at_250_C": 12.2, "notes_on_the_results": {"doubts": ["A stretch of its way has no located saddle, and a higher one may lie there."]}}, "log10_rate_of_the_fastest_reaction_per_site_per_second": {"r²SCAN+rVV10": [-18.6, -14.5, -11.5], "rev-vdW-DF2": [-17.8, -13.6, -10.9], "optB88-vdW": [-13.9, -10.6, -8.3], "HSE06-D3(BJ)": [-18.7, -14.3, -11.4], "ωB97M-V": [-19.5, -15.1, -12.5], "spread": [5.6, 4.5, 4.2]}}}, "co_reactant_on_the_clean_surface": {"W₂N(001)": {"cell": "1.46 nm², 96 atoms before the gas, 3×3 k-points and 510 eV", "doubts": ["Some of these results are doubtful; see the notes after them."], "whole_molecule": {"held_by": "2 bonds between its H and the face's W", "its_most_stretched_bond": "H–H, by 24%", "bader_charge_of_the_bound_molecule_e": -0.23, "binding_energy_eV": {"r²SCAN+rVV10": -0.83, "rev-vdW-DF2": -0.66, "optB88-vdW": -0.62, "spread": "0.21 eV (25%)"}, "vibrations": "calculated", "desorption": {"log10_prefactor_per_second_at_250_C": 15.5, "log10_rate_constant_per_second": {"r²SCAN+rVV10": [6.4, 8.1, 9.3], "rev-vdW-DF2": [8.5, 9.8, 10.7], "optB88-vdW": [8.9, 10.2, 11.0], "spread": [2.5, 2.1, 1.7]}}}, "fastest_reaction_by_r²SCAN+rVV10_at_250_C": {"equation": "H₂ → H* + H*, on the face's metal atoms", "doubts": ["Some of these results are doubtful; see the notes after them."], "sort": "scission of its H–H bond on the face's metal atoms", "lengths_at_its_top_Å": {"H–H, parting": 1.19}, "bader_charge_of_the_gas's_atoms_at_its_end_e": -0.81, "barrier_eV": {"r²SCAN+rVV10": 0.03, "rev-vdW-DF2": 0.07, "optB88-vdW": 0.07, "spread": "0.04 eV"}, "top_eV": {"r²SCAN+rVV10": -0.8, "rev-vdW-DF2": -0.59, "optB88-vdW": -0.55, "spread": "0.25 eV (31%)"}, "reaction_energy_eV": {"r²SCAN+rVV10": -1.41, "rev-vdW-DF2": -1.1, "optB88-vdW": -1.13, "spread": "0.31 eV (22%)"}, "vibrations": "calculated", "notes_on_the_results": {"doubts": ["By r²SCAN+rVV10 at 250 °C its H could return within a second, so its rate holds only if that H is carried off.", "Its reaction energy is that of a lower form of the product, to which no way was calculated."]}}, "log10_rate_of_the_fastest_reaction_per_site_per_second": {"r²SCAN+rVV10": [6.3, 6.2, 6.2], "rev-vdW-DF2": [6.3, 6.2, 6.2], "optB88-vdW": [6.3, 6.2, 6.2], "spread": [0.0, 0.0, 0.0]}, "other_reactions": [{"equation": "H₂ → H* + H*, with one H going to the face's N", "doubts": ["Some of these results are doubtful; see the notes after them."], "r²SCAN+rVV10": {"top_eV": 0.46, "reaction_energy_eV": -0.42}, "notes_on_the_results": {"doubts": ["At 250 °C its product mostly falls back.", "Its reaction energy is that of a lower form of the product, to which no way was calculated."]}}], "notes_on_the_results": {"doubts": ["The bound molecule has a bond far longer than in the gas (H–H, by 24%), so it's only loosely called whole."]}}}, "co_reactant_on_what_the_precursor_leaves_at_250_C": {"SiOCH": {"the_fragment": "It's the product of O–H* + Ru(EtCp)₂ → O–Ru(EtCp)* + EtCpH. The fragment is taken as given. By r²SCAN+rVV10 at 250 °C and 10 Pa it forms at 10^-14.5 s⁻¹ for each site. That first reaction has doubts of its own. An atom that is called the face's may be the fragment's.", "cell": "1.45 nm², 125 atoms before the gas, 1×1 k-points and 540 eV", "whole_molecule": {"held_by": "2 bonds between its H and the face's Ru", "shortest_distances_Å": {"its H to the face's Ru": 1.72}, "its_most_stretched_bond": "H–H, by 15%", "bader_charge_of_the_bound_molecule_e": -0.03, "binding_energy_eV": {"r²SCAN+rVV10": -0.53, "rev-vdW-DF2": -0.43, "optB88-vdW": -0.41, "HSE06-D3(BJ)": -0.53, "ωB97M-V": -0.49, "spread": "0.12 eV (23%)"}, "vibrations": "calculated", "desorption": {"log10_prefactor_per_second_at_250_C": 15.3, "log10_rate_constant_per_second": {"r²SCAN+rVV10": [10.1, 11.1, 11.8], "rev-vdW-DF2": [11.3, 12.1, 12.6], "optB88-vdW": [11.5, 12.2, 12.7], "HSE06-D3(BJ)": [10.1, 11.1, 11.8], "ωB97M-V": [10.6, 11.5, 12.1], "spread": [1.4, 1.1, 0.9]}}}, "fastest_reaction_by_r²SCAN+rVV10_at_250_C": {"equation": "Ru(EtCp)* + H₂ → RuH* + EtCpH", "doubts": ["Some of these results are doubtful; see the notes after them."], "sort": "transfer of its hydrogen to the fragment's EtCp", "lengths_at_its_top_Å": {"H–H, parting": 2.02, "H–C, forming": 1.5, "Ru–H, forming": 1.54}, "reaction_energy_with_the_by_product_in_the_gas_eV": {"r²SCAN+rVV10": 3.14, "rev-vdW-DF2": 3.48, "optB88-vdW": 3.49, "HSE06-D3(BJ)": 3.05, "ωB97M-V": 3.08, "spread": "0.44 eV (14%)"}, "the_same_with_the_product_settled_to_a_lower_form_which_the_rates_do_not_use_eV": {"r²SCAN+rVV10": 3.03, "rev-vdW-DF2": 3.35, "optB88-vdW": 3.36, "HSE06-D3(BJ)": 2.93, "ωB97M-V": 2.91, "spread": "0.45 eV (15%)"}, "desorption_barrier_of_the_by_product_eV": {"r²SCAN+rVV10": 3.23, "rev-vdW-DF2": 3.51, "optB88-vdW": 3.51, "HSE06-D3(BJ)": 3.06, "ωB97M-V": 2.91, "spread": "0.60 eV (19%)"}, "vibrations": "calculated", "log10_prefactor_per_second_at_250_C": 13.3, "notes_on_the_results": {"doubts": ["By r²SCAN+rVV10 at 250 °C its product mostly falls back, so its rate rests on the assumed further step, and would be higher if that is quicker.", "Another proposed path, which might be lower, came to nothing in DFT.", "The total spin changes on its way, and that crossing wasn't calculated."]}}, "other_reactions": [{"equation": "Ru(EtCp)* + H₂ → RuH(EtCp)* + H*, with that H on an atom that held the fragment", "doubts": ["Some of these results are doubtful; see the notes after them."], "r²SCAN+rVV10": {"reaction_energy_eV": 0.22}, "notes_on_the_results": {"doubts": ["At 250 °C its product mostly falls back.", "Its reaction energy is that of a lower form of the product, to which no way was calculated."]}}]}}, "comparison": {"about": "These are calculated steps on ideal slabs, and no forecast of whether or where a film grows, even where the methods agree. A rule that we built on such steps called 22 of 50 published cases of selective deposition rightly (44%), where always saying “no selectivity” gets 25. What follows comes from the same states as the rates above. The precursor's uptake is how often an empty site gains it for at least a second. Where the bound molecule stays that long, every collision is assumed to count, less any that a calculated saddle before that state turns back. Otherwise it's the collisions times the chance of its likeliest reaction that leaves its central atom there. It has a range where a product can fall back or carry that atom off, or where the whole molecule, if it ignored its neighbours, would fill most sites but leaves within a second, as the further step that uses that state up takes a second or no time. Where r²SCAN+rVV10 has a by-product leave within that second, its calculated exit is the further step, and gives no range.", "log10_of_the_precursor's_uptake_on_W₂N(001)_over_that_on_SiOCH": {"r²SCAN+rVV10": ["18.8 to 22.8", 18.6, 15.6], "rev-vdW-DF2": ["19.1 to 22.0", 17.8, 15.0], "optB88-vdW": ["14.4 to 18.1", 14.7, 12.4], "spread": [4.7, 3.9, 3.2]}, "at_250_C": "By r²SCAN+rVV10, on W₂N(001) the precursor binds by 4.4 eV and stays, and is assumed to be taken up at every collision, which is an upper limit, as any barrier on its way in is left out. On W₂N(001) its bound state already has a bond far longer than in the gas, and so is partly reacted. On SiOCH the precursor is taken up by reacting (O–H* + Ru(EtCp)₂ → O–Ru(EtCp)* + EtCpH), at under 10^-10 s⁻¹. On SiOCH part of that reaction's way has no calculated top, so the rate may be too high. Its calculated uptake is at least tenfold faster on W₂N(001) by all 3 methods."}, "run_times": {"about": "Measured hours of all the calculations that this pair draws on, most of which other records share. A card is a GPU.", "programs": ["dft", "dft", "PET-MAD-S 1.6.0", "dft-python", "simple-dftd3 1.7"], "r²SCAN+rVV10": {"core_hours": 1821.08, "card_hours": 0.04}, "rev-vdW-DF2": {"core_hours": 72.87}, "optB88-vdW": {"core_hours": 94.06}, "HSE06-D3(BJ)": {"core_hours": 10.07, "card_hours": 0.12}, "ωB97M-V": {"core_hours": 32.08, "card_hours": 0.28}, "searches, and other runs": {"core_hours": 429.45, "card_hours": 0.11}}}